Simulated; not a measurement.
{"material": "amorphous Hf₆₂Ta₂₂Si₁₆ oxide", "nominal_atomic_percent": {"Hf": 19.94, "O": 67.85, "Si": 5.14, "Ta": 7.07}, "how_its_cells_were_made": "The learned potential PET-MAD-S 1.6 cooled 6 melts of about 100 atoms (starting temperature 4100 to 4500 K) at 90 to 99 K/ps, with its pressure corrected to DFT's, to 45% of their starting temperature, and then to 300 K in a few ps. VASP, in r²SCAN+rVV10 without spin, then relaxed each glass's atoms and volume at 0 K. Springs kept the hot anions from pairing. So fast a quench leaves more disorder than a real glass has, and the composition may really crystallise or unmix.", "cells": 6, "density": {"method": "The volume that VASP's r²SCAN+rVV10 gave after the learned potential's quench.", "known_error": "It was 4% from the measured density (root mean square) in 45 oxide glasses and dense films.", "g_per_cm3": 7.98}, "thermal_conductivity": {"method": "Calculated by the harmonic theory of Allen and Feldman, in r²SCAN+rVV10 without spin, by our plane-wave PAW DFT code. That relaxed each cell's atoms again at its volume, to 0.003 eV/Å, and found its force constants by perturbation theory, at 500 eV and Γ. They were interpolated to 4×4×4 wavevectors, with the long-ranged forces of the Born charges. A mode's diffusivity sums its couplings to the others by the heat flux, and we gave that sum's delta function a Gaussian's standard deviation of 1.1 to 1.2 meV, which is four spacings of the lower half of the modes. The modes have Bose–Einstein statistics, and the structure is frozen at every temperature. Anharmonicity, the long free paths of sound waves, any electrons' heat and a film's interfaces are left out.", "known_error": "It usually reads low, and it failed its check on films. For about 55 bulk oxide glasses at room temperature, it gave a median 0.8 of the measured value, and 0.65 to 1.1 for eight in ten. About a quarter of those were measured as diffusivities, which we multiplied by our own heat capacities. For 19 oxide and nitride films the median was 0.8 too, but that range was 0.5 to 1.6, and it predicted the changes between one laboratory's films no better than assuming none. In–Zn and In–Ga–Zn oxides read 0.45 to 0.75, and no oxide of Hf or Zr could be checked. Other temperatures are nearly unchecked, and the cold values can be much lower still, as Si₃N₄'s was at 100 K.", "numerical_tests": "In tests on three to fourteen oxide cells each, other k-points, a higher cutoff or HSE06 moved the value at 300 K by under 2%. Twice the atoms moved Al₂O₃'s by 2%, and SiO₂'s by −1 ± 8%. VASP's force constants, with our own sum, agreed within 3% in two cells.", "cautions": ["Some of these results are doubtful; see the notes after them."], "at_300_k_w_per_m_k": 0.732, "its_standard_error_over_the_cells": 0.02, "by_cell_at_300_k_w_per_m_k": {"1": 0.77, "2": 0.699, "3": 0.781, "4": 0.785, "5": 0.663, "6": 0.695}, "thermal_diffusivity_at_300_k_mm2_per_s": 0.307, "by_temperature_w_per_m_k": {"100 K": 0.368, "150 K": 0.501, "200 K": 0.601, "250 K": 0.676, "300 K": 0.732, "400 K": 0.805, "500 K": 0.848, "600 K": 0.874}, "notes_on_the_results": {"cautions": ["In cell 4, some interpolated modes away from Γ are imaginary, and are left out."]}}, "minimum_thermal_conductivity": {"method": "Cahill and Pohl's formula, for comparison, with the speeds of sound from Voigt's averages of VASP's r²SCAN+rVV10 elastic constants. For those a learned potential proposed how the ions follow a strain.", "known_error": "For about 75 oxides and nitrides, the value at 300 K was a median 1.0 times the measured one, and 0.7 to 1.6 for eight in ten. Such cells' Young's moduli average about a fifth under the measured ones, so the speeds are probably a tenth low.", "longitudinal_and_transverse_speeds_km_per_s": [4.55, 2.38], "at_300_k_w_per_m_k": 0.87, "at_high_temperature_w_per_m_k": 0.96}, "thermodynamics": {"method": "Our harmonic sums over the same r²SCAN+rVV10 modes of our DFT code, at constant volume.", "known_error": "They weren't checked against measurements. They leave out anharmonicity, expansion, the glass transition and the configurational entropy.", "heat_capacity_j_per_g_k": {"100 K": 0.125, "150 K": 0.185, "200 K": 0.233, "250 K": 0.27, "300 K": 0.298, "400 K": 0.336, "500 K": 0.358, "600 K": 0.372}, "vibrational_entropy_at_300_k_j_per_k_and_mole_of_atoms": 19.4, "zero_point_energy_mev_per_atom": 74.3}, "vibrations": {"method": "Our sums over the same harmonic r²SCAN+rVV10 modes and Allen–Feldman diffusivities of our DFT code, with the cells pooled. A participation ratio is 1 where all atoms share a mode's energy equally.", "known_error": "They weren't checked against measurements. In four cells of various glasses, VASP's wavenumbers agreed within about 5 cm⁻¹ (root mean square). So small a cell describes the lowest band poorly, and overstates a localised mode's participation ratio.", "columns": ["per cent of the modes", "their mean diffusivity in mm²/s", "per cent of the conductivity at 300 K", "their mean participation ratio at Γ", "per cent of the infrared intensity at Γ, by the Born charges of every cell"], "by_wavenumber_per_cm": {"0 to 100": [9.9, 0.512, 22.5, 0.22, 0.7], "100 to 200": [17.6, 0.336, 25.4, 0.3, 4.3], "200 to 300": [15.1, 0.26, 15.6, 0.37, 13.2], "300 to 400": [12.9, 0.264, 12.2, 0.33, 15.7], "400 to 500": [12.4, 0.244, 9.3, 0.3, 17.3], "500 to 600": [10.7, 0.236, 6.6, 0.26, 15.4], "600 to 700": [6.9, 0.288, 4.2, 0.23, 10.4], "700 to 800": [5.1, 0.289, 2.5, 0.19, 7.7], "800 to 900": [4.2, 0.194, 1.1, 0.13, 5.5], "900 to 1000": [3.4, 0.117, 0.4, 0.08, 5.1], "1000 to 1100": [1.6, 0.119, 0.1, 0.05, 3.9], "1100 to 1200": [0.3, 0.049, 0.0, 0.03, 0.8]}}, "dielectric_response": {"method": "Perturbation theory in r²SCAN+rVV10 by our DFT code, on a shifted 2×2×2 mesh, with the ions' part from the harmonic modes at Γ. One soft mode can dominate that part in a cell, so these are medians over every cell.", "known_error": "These weren't themselves checked against measurements. In 356 oxide cells both constants were a median 2% above those of a method in VASP, whose static constant erred by about 25% against measured oxides. That one was 1.6 to 1.8 times too high for five of nine films with much La or Zr, and only 0.4 to 0.6 of the four highest measured constants, those of Nb₂O₅, SrTa₂O₆, LaLuO₃ and a bismuth borate.", "electronic_dielectric_constant": 4.04, "static_dielectric_constant": 17.1, "mean_born_charges_e": {"Hf": 5.02, "O": -2.35, "Si": 3.67, "Ta": 5.84}}, "run_times": ["r²SCAN+rVV10 relaxation, perturbation theory with a field and Allen–Feldman sums in our DFT code, 6 runs (96 to 103 atoms): 579 to 768 s each on 16 vCPUs (AMD EPYC)."]}